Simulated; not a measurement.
{"formula": "La2Pt4InSb3", "space_group": "P-4m2", "property": "plasma frequency and Fermi velocity", "method": {"name": "r²SCAN", "program": "The DFT code and BoltzTraP2 26.3.1", "known_error": "In our tests on 28 metals, its plasma frequencies missed the measured ones by 13% in the median and were mostly too high, most of all in the magnets Fe and FeSn, at 1.7 and 2.6 times the measured."}, "notes": ["BoltzTraP2 interpolated the bands from 594 irreducible k-points. The sums over the Fermi surface are at 300 K, without spin–orbit coupling. The plasma frequency is Drude's, unscreened. All electrons are taken to have one mean free path λ, which isn't calculated. Correlations that make electrons heavier are left out."], "values": {"plasma_frequency_eV": 4.17, "rms_fermi_velocity_1e5_m_per_s": 6.59, "resistivity_times_mean_free_path_1e-16_ohm_m2": 19.7, "lowest_plasma_frequency_eV": 3.58, "highest_plasma_frequency_eV": 4.43, "resistivity_times_mean_free_path_along_best_axis_1e-16_ohm_m2": 17.5, "resistivity_times_mean_free_path_along_worst_axis_1e-16_ohm_m2": 26.5}, "structure": {"cell": {"a": 4.584, "c": 10.816}, "sites": [["La", "2g", 0, 0.5, 0.2359], ["Pt", "1a", 0, 0, 0], ["Pt", "1b", 0.5, 0.5, 0], ["Pt", "2g", 0, 0.5, 0.6311], ["In", "1c", 0.5, 0.5, 0.5], ["Sb", "1d", 0, 0, 0.5], ["Sb", "2g", 0, 0.5, 0.8708]], "relaxed_in": "r²SCAN", "starting_structure": "a calculated one from the Alexandria database"}, "ground_state": {"method": "r²SCAN", "program": "dft", "energy_above_hull_meV_per_atom": 35, "magnetic_order": "none"}, "notes_on_the_results": {"notes": ["The plasma frequency is 4.43 eV in the ab plane and 3.58 along c, with a root mean square of 4.17. On their own k-mesh, these sums have 0.35 states per eV and atom at the Fermi level.", "The resistivity times λ is 17.5 × 10⁻¹⁶ Ω m² in the ab plane and 26.5 along c, with a harmonic mean of 19.7."]}, "run_times": {"this_property": ["r²SCAN single point with band energies (10 atoms, 196 k-points, bands at 40 k-points): 33 s on 4 vCPUs (AMD EPYC).", "r²SCAN single point with band energies, 6 runs (10 atoms, 196 k-points): from 17 s (bands at 105 k-points) to 41 s (bands at 320 k-points) on 16 vCPUs (AMD EPYC), summing to 3.4 min.", "BoltzTraP2, band interpolation and Boltzmann transport, 4 runs (10 atoms, 5 bands): from 4 s (40 irreducible k-points) to 6 s (594 irreducible k-points) on 4 vCPUs (Intel Xeon), summing to 19 s.", "Together these used 57 vCPU-minutes."]}}